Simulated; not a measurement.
{"formula": "FeGaIrO6", "space_group": "P-31c", "property": "a calculation that gave no result", "of": {"calculation": "magnetocrystalline anisotropy", "settings": {"functional": "r2SCAN", "self-consistent": false}}, "method": {"name": "magnetocrystalline anisotropy, for the crystal as relaxed in r²SCAN+U (U = 2.5 eV on Fe)", "program": "dft"}, "notes": ["The remaining notes are on the crystal's structure and ground state.", "A non-collinear magnetic order, of which none was calculated, may be lower.", "The ground state's band edges weren't searched for again with spin–orbit coupling, so its gap with that may be too wide. The ground state's two gaps alone don't show whether spin–orbit coupling has inverted the bands.", "With spin–orbit coupling a gap in r²SCAN+U is usually too narrow, unless the bands are inverted, so it needn't be nearer the real one than the gap without.", "The magnetic orders were compared without spin–orbit coupling, which is strong on Ir, and can change which is lowest.", "r²SCAN+U can choose the wrong magnetic order, or give one to a crystal that really has none."], "caution": "The crystal's structure or ground state is in some doubt; see the notes after the results.", "structure": {"cell": {"a": 4.989, "c": 8.651}, "sites": [["Fe", "2b", 0, 0, 0], ["Ga", "2c", "1/3", "2/3", 0.25], ["Ir", "2d", "2/3", "1/3", 0.25], ["O", "12i", 0.0059, 0.3459, 0.6292]], "relaxed_in": "r²SCAN+U (U = 2.5 eV on Fe)", "starting_structure": "a calculated one from the Alexandria database"}, "ground_state": {"method": "r²SCAN+U", "program": "dft", "energy_above_hull_meV_per_atom": 88, "magnetic_order": "antiferromagnetic"}, "notes_on_the_results": {"notes": ["The anisotropy is not settled, since the spins' response to spin–orbit coupling comes out unstable. An unstable response may be the method's fault, or the calculated collinear order may be no minimum.", "The remaining notes are on the crystal's structure and ground state.", "In its magnetic order, a distortion strains the crystal by up to 0.3% and shifts atoms by up to 0.02 Å, which is averaged out in the structure that is given.", "The crystal has moments on Ir, which has no U, and in our tests on such compounds so narrow a gap in r²SCAN+U was typically a seventh of HSE06's."]}, "run_times": {"this_calculation": ["r²SCAN single point with force-theorem magnetic anisotropy, stopped by an error, 3 runs (36 atoms, 54 k-points, spin-polarised): 65 s to 2.9 min each on 16 vCPUs (AMD EPYC), summing to 5.2 min."]}}